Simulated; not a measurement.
{"formula": "SrScRuO6", "space_group": "P312", "property": "phonon spectrum", "method": {"name": "harmonic phonons by finite displacements in r²SCAN", "program": "The DFT code for the forces and phonopy 4.13 for the dynamical matrices, with our own scripts for the force constants, their interpolation and the sums", "known_error": "In our tests on crystals that r²SCAN makes magnetic metals, the highest optical frequency at Γ, without any longitudinal shift, was typically 4% from the measured one and at worst 19% (12 crystals), but it gave a stable ferromagnet (hcp Co) a large imaginary mode in two programs. Those tests had phonopy's usual interpolation, and not this one, which hasn't been tested against measurement. It's least sure for the softest sound waves, which it can make too stiff or too soft, and so for the displacements, above all in layers, chains or molecules."}, "notes": ["The force constants are from frozen waves at 4 distinct wavevectors, on a superlattice that is at least 10 Å across. The softest waves were calculated again with more k-points.", "The electrons are smeared by 0.15 eV, which weakens any anomaly that comes from the Fermi surface.", "The sums over the modes are given whether or not the crystal survives to each temperature, and leave out anharmonicity, thermal expansion, the electrons' part and the spins' part.", "The k-points can move a metal's low modes far: in our tests a denser mesh raised one by half in one metal, and made a large imaginary one real in another.", "The spectrum is that of this magnetic state, and weak moments that the real metal lacks could hide an instability.", "An instability that the Fermi surface causes between the calculated wavevectors could be missed, as could a weak one to a uniform strain.", "The Debye temperature is that of a Debye spectrum with the same mean frequency, and can lie far from the usual one, which rests on the sound waves.", "The remaining notes are on the crystal's structure and ground state.", "Without a U, r²SCAN can turn an insulating oxide or halide with moments into a metal.", "r²SCAN can give a metal moments that are too large, or that the real one lacks, and can choose the wrong order."], "caution": "Some of these results are doubtful; see the notes after them.", "values": {"has_imaginary_modes": false, "highest_frequency_cm-1": 723, "optical_frequencies_at_gamma_cm-1": [104, 125, 125, 131, 173, 173, 243, 268, 268, 283, 291, 291, 404, 404, 447, 447, 465, 465, 472, 587, 589, 619, 619, 723], "frequencies_at_zone_boundary_cm-1": {"L": [25, 57, 71, 105, 117, 139, 151, 152, 174, 218, 231, 265, 268, 306, 330, 416, 421, 461, 478, 478, 495, 560, 587, 587, 610, 643, 655], "M": [43, 50, 88, 90, 112, 131, 157, 162, 199, 215, 230, 253, 275, 303, 326, 415, 422, 459, 472, 480, 505, 515, 562, 587, 622, 643, 695], "A": [72, 72, 88, 107, 107, 139, 142, 151, 151, 243, 266, 271, 271, 294, 294, 402, 402, 464, 464, 475, 476, 476, 573, 607, 607, 671, 692]}, "dispersion_cm-1": {"(ζ, 0, 0)": {"ζ = 0": [0, 0, 0, 104, 125, 125, 131, 173, 173, 243, 268, 268, 283, 291, 291, 404, 404, 447, 447, 465, 465, 471, 587, 589, 619, 619, 723], "ζ = 1/4*": [31, 63, 87, 97, 109, 130, 131, 175, 180, 232, 248, 252, 282, 302, 311, 410, 413, 456, 467, 470, 486, 489, 578, 590, 620, 624, 710], "ζ = 1/2": [43, 50, 88, 90, 112, 131, 157, 162, 199, 215, 230, 253, 275, 303, 326, 415, 422, 459, 472, 480, 505, 515, 562, 587, 622, 643, 695]}, "(ζ, ζ, 0)": {"ζ = 0": [0, 0, 0, 104, 125, 125, 131, 173, 173, 243, 268, 268, 283, 291, 291, 404, 404, 447, 447, 465, 465, 471, 587, 589, 619, 619, 723], "ζ = 1/3*": [68, 72, 83, 92, 94, 135, 152, 171, 207, 219, 228, 256, 289, 290, 325, 411, 422, 465, 468, 484, 513, 515, 555, 586, 620, 666, 676], "ζ = 1/2": [43, 50, 88, 90, 112, 131, 157, 162, 199, 215, 230, 253, 275, 303, 326, 415, 422, 459, 472, 480, 505, 515, 562, 587, 622, 643, 695]}, "(0, 0, ζ)": {"ζ = 0": [0, 0, 0, 104, 125, 125, 131, 173, 173, 243, 268, 268, 283, 291, 291, 404, 404, 447, 447, 465, 465, 471, 587, 589, 619, 619, 723], "ζ = 1/4*": [45, 47, 65, 114, 117, 123, 142, 158, 166, 241, 267, 271, 276, 291, 295, 402, 404, 456, 462, 466, 468, 474, 573, 613, 614, 631, 713], "ζ = 1/2": [72, 72, 88, 107, 107, 139, 142, 151, 151, 243, 266, 271, 271, 294, 294, 402, 402, 464, 464, 475, 476, 476, 573, 607, 607, 671, 692]}}, "density_of_states": {"bin_width_cm-1": 40, "percent_of_modes": [1, 8, 10, 8, 7, 6, 8, 7, 2, 0, 7, 11, 6, 2, 6, 7, 3, 2, 0]}, "mean_frequency_cm-1": 333, "mean_frequency_by_element_cm-1": {"Sr": 115, "Sc": 232, "Ru": 251, "O": 400}, "debye_temperature_of_the_mean_frequency_K": 640, "widest_gap_cm-1": 69, "branch_groups": [{"branches": 15, "range_cm-1": [0, 333], "kinetic_energy_percent": {"O": 48, "Sr": 20, "Sc": 17, "Ru": 15}}, {"branches": 2, "range_cm-1": [402, 423], "kinetic_energy_percent": {"O": 87}}, {"branches": 10, "range_cm-1": [447, 723], "kinetic_energy_percent": {"O": 91}}], "zero_point_energy_meV_per_atom": 62.0, "vibrational_free_energy_meV_per_atom": {"50 K": 62, "100 K": 59, "200 K": 48, "298 K": 29, "600 K": -66, "1000 K": -247}, "vibrational_entropy_J_per_K_mol_atoms": {"50 K": 2.2, "100 K": 6.5, "200 K": 15.0, "298 K": 22.1, "600 K": 37.2, "1000 K": 49.4}, "isochoric_heat_capacity_J_per_K_mol_atoms": {"50 K": 4.1, "100 K": 8.8, "200 K": 15.7, "298 K": 19.5, "600 K": 23.3, "1000 K": 24.3}, "isochoric_specific_heat_at_298_K_J_per_g_K": 0.533, "mean_on_site_force_constant_N_per_m": {"Sr": 83, "Sc": 199, "Ru": 589, "O": 181}, "rms_displacement_along_one_axis_at_298_K_Å": {"Sr": 0.103, "Sc": 0.111, "Ru": 0.086, "O": 0.112}, "rms_displacement_along_one_axis_at_0_K_Å": {"Sr": 0.044, "Sc": 0.051, "Ru": 0.036, "O": 0.062}, "rms_displacement_by_axis_at_298_K_Å": {"Sr": {"c": 0.084, "perpendicular to c": 0.111}, "Sc": {"c": 0.145, "perpendicular to c": 0.088}, "Ru": {"c": 0.1, "perpendicular to c": 0.078}, "O": {"c": 0.118, "perpendicular to c": 0.108}}}, "structure": {"cell": {"a": 5.277, "c": 5.287}, "sites": [["Sr", "1a", 0, 0, 0], ["Sc", "1d", "1/3", "2/3", 0.5], ["Ru", "1f", "2/3", "1/3", 0.5], ["O", "6l", 0.3872, 0.0284, 0.7025]], "relaxed_in": "r²SCAN", "starting_structure": "a calculated one from the Alexandria database"}, "ground_state": {"method": "r²SCAN", "program": "dft", "energy_above_hull_meV_per_atom": 155, "magnetic_order": "ferromagnetic", "kind_of_order_is_decided_in_this_method": false}, "notes_on_the_results": {"notes": ["For the interpolation, each force constant is shared among its pair's periodic images, with weights that fall as the seventh power of their distance, and the shares are then adjusted to meet Born and Huang's conditions of rotational invariance and zero stress. That leaves the modes at the superlattice's own wavevectors as they were calculated.", "The zone's boundary is listed only where a wave doubles the cell. The softest mode there has 53% of its kinetic energy on Sr, 24% on O, 12% on Ru and 11% on Sc, and moves the atoms mostly perpendicular to c. Sr moves furthest.", "It's calculated as a metal, without LO–TO splitting, so if the real crystal has a gap, the top of each band of modes may be too low.", "The forces are those of its calculated ferromagnetic order at 0 K.", "The dispersion's lines are in the reciprocal axes of the conventional cell, and run from Γ up to the wave that doubles the primitive cell. A point with * is interpolated, which is least sure for the lowest branches, and can make a real mode imaginary, or an imaginary one real.", "The remaining notes are on the crystal's structure and ground state.", "The magnetic order is undecided, since the lowest states are too close to rank with confidence.", "The Ru ions lie on a symmetry axis and, by a rough count from the net moment, may have their d level partly filled. Uniform strains that split it led to no clearly lower state, but no run started from a Jahn–Teller distortion that alternates from ion to ion. So r²SCAN could have missed a gap that needs such a distortion, or an order of the orbitals or charges.", "The ground state leaves out spin–orbit coupling, which is strong on Ru, and can change or remove the moments, and with them the order and any gap."]}, "run_times": {"this_property": ["r²SCAN single point (9 atoms, 8×8×8 k-mesh, spin-polarised): 68 s on 4 vCPUs (Intel Xeon).", "r²SCAN single point, 76 runs (spin-polarised): from 17 s (9 atoms, 1,200 k-points) to 6.8 min (18 atoms, 600 k-points) on 16 vCPUs, summing to 2.8 h.", "phonopy, phonon spectrum and thermal properties from given force constants (9 atoms): 2 s on 4 vCPUs (AMD EPYC).", "phonopy, phonon spectrum and thermal properties from given force constants (9 atoms): 2 s on 1 vCPU (Intel Xeon).", "phonopy, phonon density of states from given force constants (9 atoms): 1 s on 1 vCPU (Intel Xeon).", "phonopy, phonon dispersion from given force constants (9 atoms): 1 s on 1 vCPU (Intel Xeon).", "Together these used 44 vCPU-hours."]}}